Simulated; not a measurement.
{"formula": "NiGeS", "space_group": "Pca2_1", "property": "spontaneous polarisation and its reversal", "method": {"name": "r²SCAN, with a search for a non-polar structure from which the Berry phase could be followed, at 0 K", "program": "The DFT code, with our own scripts for that search", "known_error": "In our tests on eight crystals a second program repeated the reference's energy within about 4 meV per atom, but those references all had sound paths to their crystals, and lay less than 200 meV per atom above them."}, "notes": ["The reference was relaxed with its symmetry held, and is given with its own axes, origin and order of sites.", "The search went on to far references, which take a large shear, or a shift of over 1.2 Å for some atom or 0.56 Å as a root mean square.", "Of four far references that were found, DFT was given only the one that a learned potential, PET-OMat, chose after relaxing each itself. No value here is the potential's."], "caution": "Some of these results are doubtful; see the notes after them.", "values": {"spontaneous_polarisation_μC_per_cm2": null, "switching_barrier_upper_bound_meV_per_atom": null, "polar_well_depth_upper_bound_meV_per_atom": null, "ideal_switching_field_upper_bound_MV_per_cm": null, "reference_energy_above_the_crystal_meV_per_atom": 266, "reference_structure": {"space_group": "Pbcm", "cell": {"a": 5.745, "b": 5.751, "c": 6.247}, "sites": [["Ni", "4d", 0.2373, 0.0048, 0.25], ["Ge", "4d", 0.3913, 0.3687, 0.25], ["S", "4d", 0.1147, 0.6429, 0.25]]}}, "structure": {"cell": {"a": 5.618, "b": 5.65, "c": 5.594}, "sites": [["Ni", "4a", 0.0058, 0.2372, 0], ["Ge", "4a", 0.1181, 0.628, 0.1143], ["S", "4a", 0.12, 0.1309, 0.3779]], "relaxed_in": "r²SCAN", "starting_structure": "a calculated one, made by putting other elements into a structure from the Materials Project or the Crystallography Open Database and relaxing it with the learned potential PET-OMat"}, "ground_state": {"method": "r²SCAN", "program": "dft", "energy_above_hull_meV_per_atom": 11, "magnetic_order": "none"}, "notes_on_the_results": {"notes": ["No polarisation or barrier is given. The reference is a non-polar structure halfway to the reversed crystal, but it has no gap, or one under 0.15 eV, in r²SCAN (whose gaps are usually too narrow). Each atom is taken straight to a nearby place of its kind in the reversed copy, so routes on which a group turns far, and most on which layers slide, aren't tried.", "Another reference, in space group Pbcm, lies 412 meV per atom above the crystal. It gives no polarisation, since it has no gap, or one under 0.15 eV, in r²SCAN (whose gaps are usually too narrow).", "Another reference, in space group Pbcm, lies 429 meV per atom above the crystal. It gives no polarisation, since it has no gap, or one under 0.15 eV, in r²SCAN (whose gaps are usually too narrow).", "With no path to it, a reference this high says little of how firmly the crystal is polar, and no depth is given for the polar well.", "A far one, in space group P2/c, lies 470 meV per atom above the crystal. It gives no polarisation, since it has no gap, or one under 0.15 eV, in r²SCAN (whose gaps are usually too narrow).", "The remaining notes are on the crystal's structure and ground state.", "The crystal lies 11 meV per atom above another structure of this formula, one from our own calculations in space group Pmn2_1.", "In r²SCAN, a gap as narrow as this crystal's is often half the real one, or less."]}, "run_times": {"this_property": ["r²SCAN relaxation, 3 runs (12 atoms, 96 k-points): from 34 s (11 steps) to 41 s (12 steps) on 4 vCPUs (AMD EPYC), summing to 1.9 min.", "r²SCAN relaxation, 7 runs (12 atoms): from 13 s (490 k-points, 4 steps) to 25 s (192 k-points, 8 steps) on 16 vCPUs (AMD EPYC), summing to 2.2 min.", "r²SCAN single point, 2 runs (12 atoms, 490 k-points): 25 to 29 s each on 4 vCPUs (AMD EPYC).", "r²SCAN single point (12 atoms, 440 k-points): 13 s on 16 vCPUs (AMD EPYC).", "The learned potential PET-OMat, screening of polarisation-switching paths (12 atoms, 4 paths): 20 s on 4 vCPUs (AMD EPYC).", "Together these used 52 vCPU-minutes."]}}